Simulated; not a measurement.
{"formula": "Ca8ZnIn2", "space_group": "Immm", "property": "electric field gradients and quadrupole couplings", "method": {"name": "r²SCAN", "program": "dft", "known_error": "In our tests on 74 crystals, none a known magnet or with a U, 83 quadrupole couplings lay typically 10% from the measured ones, but small ones can be far off, and in four salts with nearly degenerate d orbitals Fe's Mössbauer splittings were mostly 1.6 to 3 times too large."}, "notes": ["The gradients are for atoms at rest. Vzz is the tensor's principal value of largest size. A coupling is the size of eQVzz/h, for the isotope's tabulated quadrupole moment Q (Stone, IAEA, INDC(NDS)-0833, 2021). A site's number counts its element's sites in the structure's order.", "Spin–orbit coupling is left out, which can move the gradients at and beside In. In our tests it moved some heavy elements' by next to nothing, and Bi's in Bi₂Se₃ by over half.", "The gradients are those of the magnetic state, whose order, uneven filling of the orbitals or slight distortion can give a site a gradient or an asymmetry that the structure's symmetry forbids. Where it makes a site's atoms differ, the largest is given. An NQR line leaves out the hyperfine field of that order, which would split it."], "caution": "Some of these results are doubtful; see the notes after them.", "structure": {"cell": {"a": 5.416, "b": 8.925, "c": 14.827}, "sites": [["Ca", "4g", 0, 0.3209, 0], ["Ca", "4i", 0, 0, 0.1351], ["Ca", "8l", 0, 0.2162, 0.3444], ["Zn", "2b", 0, 0.5, 0.5], ["In", "4j", 0.5, 0, 0.3024]], "relaxed_in": "r²SCAN", "starting_structure": "a calculated one from the Alexandria database"}, "values": {"sites": {"Ca1": {"Vzz_1e21_V_per_m2": -2.31, "asymmetry": 0.26, "isotope": "43Ca", "quadrupole_coupling_size_MHz": 2.28, "highest_NQR_line_MHz": 0.485}, "Ca2": {"Vzz_1e21_V_per_m2": 2.75, "asymmetry": 0.14, "isotope": "43Ca", "quadrupole_coupling_size_MHz": 2.71, "highest_NQR_line_MHz": 0.579}, "Ca3": {"Vzz_1e21_V_per_m2": 1.08, "asymmetry": 0.35, "isotope": "43Ca", "quadrupole_coupling_size_MHz": 1.06, "highest_NQR_line_MHz": 0.225}, "Zn": {"Vzz_1e21_V_per_m2": 6.07, "asymmetry": 0.01, "isotope": "67Zn", "quadrupole_coupling_size_MHz": 17.9, "highest_NQR_line_MHz": 5.37}, "In": {"Vzz_1e21_V_per_m2": -6.24, "asymmetry": 0.55, "Vzz_axis": "along a", "isotope": "115In", "quadrupole_coupling_size_MHz": 116, "highest_NQR_line_MHz": 18.9}}}, "ground_state": {"method": "r²SCAN", "program": "dft", "energy_above_hull_meV_per_atom": 87, "magnetic_order": "antiferromagnetic"}, "notes_on_the_results": {"notes": ["By Löwdin's projections, In's p orbital along the axis of Vzz holds 1.12 electrons, and the two across it 1.03 each on average. These counts move charge from anions to cations, so they compare only between sites with like neighbours, and to about 0.03 electron. In our tests an imbalance of under 0.2 electron followed the gradient poorly.", "At Ca1, Ca2, Ca3 and Zn, a coarser mesh of k-points may change the gradient by up to a quarter, or by 0.04 × 10²¹ V/m² where it is small.", "The remaining notes are on the crystal's structure and ground state.", "Another structure of this formula, one from Alexandria in space group C2/m, lies 76 meV per atom below the crystal.", "Each spin is spread over several atoms or lies between them. The spin density's absolute value adds up to 1.56 μB per formula unit, and the moments within atomic spheres, without their signs, to 0.45. The state that counts as parallel spins has a net moment of 0.48 μB per formula unit, though part of that state's own spin density is opposed, so that its absolute value adds up to 1.09. DFT often gives a metal weak moments that the real one lacks, so this one's may not be real."]}, "run_times": {"this_property": ["r²SCAN single point with electric field gradients, 3 runs (22 atoms, spin-polarised): from 4.5 min to 11 min (both of those: 240 k-points) on 16 vCPUs (Intel Xeon), summing to 22 min.", "r²SCAN single point with electric field gradients (22 atoms, 120 k-points, spin-polarised): 15 min on 4 vCPUs (Intel Xeon).", "r²SCAN single point (22 atoms, 120 k-points, spin-polarised): 9.0 min on 4 vCPUs (Intel Xeon).", "r²SCAN single point (22 atoms, 120 k-points, spin-polarised): 14 min on 16 vCPUs (Intel Xeon).", "Together these used 11 vCPU-hours."]}}